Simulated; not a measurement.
{"formula": "KBaI2Br", "space_group": "Cmcm", "property": "refractive index and optical absorption", "method": {"name": "r²SCAN+rVV10 by independent particles, moved to HSE06's gap, without excitons, local fields, phonons or spin–orbit coupling", "program": "dft", "known_error": "In our tests on 54 crystals with direct gaps over 1.2 eV, it missed the refractive index measured below the gap by 3% on average, while Abbe numbers were about a quarter too high, and absorption near the edge was often only half the measured."}, "notes": ["If p, d or f levels of I form a band edge, spin–orbit coupling mixes them, which can brighten a weak or forbidden transition, though not one that parity forbids, and can shrink the spread between polarisations.", "The onsets rest on HSE06's gap, which is too narrow in such halides, and leave out excitons, which lower a real edge and so take back part of that error. In our tests on five, that gap lay from 1.5 eV under the measured edge of absorption to 0.3 above it.", "Coordinates of k are in the reciprocal axes of the conventional cell.", "The remaining notes are on the crystal's structure and ground state.", "The gap of a halide in r²SCAN+rVV10 is typically 25 to 35% too narrow, by our tests.", "With spin–orbit coupling a gap in r²SCAN+rVV10 is usually too narrow, so it needn't be nearer the real one than the gap without."], "caution": "Some of these results are doubtful; see the notes after them.", "structure": {"cell": {"a": 4.88, "b": 15.531, "c": 11.41}, "sites": [["K", "4c", 0, 0.2669, 0.25], ["Ba", "4a", 0, 0, 0], ["I", "8f", 0, 0.3526, 0.5654], ["Br", "4c", 0, 0.9094, 0.25]], "relaxed_in": "r²SCAN+rVV10", "starting_structure": "a calculated one from the Alexandria database"}, "values": {"refractive_index_at_long_wavelengths": 1.8, "electronic_permittivity": 3.25, "refractive_index_at_589_nm": 1.85, "refractive_index_at_589_nm_by_polarisation": {"along a": 1.86, "along b": 1.85, "along c": 1.82}, "birefringence_at_long_wavelengths": 0.04, "birefringence_at_589_nm": 0.047, "abbe_number": 27, "onset_of_direct_absorption_at_1_per_μm_eV": 5.01, "onset_above_band_gap_eV": 0.54, "onset_of_direct_absorption_at_10_per_μm_eV": 5.28, "direct_absorption_at_589_nm_per_μm": 0, "efficiency_of_an_ideal_solar_cell_0.5_μm_thick_by_direct_absorption_percent": 0.0}, "ground_state": {"method": "r²SCAN+rVV10", "program": "dft", "energy_above_hull_meV_per_atom": 85, "magnetic_order": "none"}, "notes_on_the_results": {"notes": ["Every transition is moved up by 0.61 eV, which makes the least direct gap 4.62 eV, as in HSE06. The band gap in HSE06 is 4.47 eV, and without phonons nothing is absorbed between the two.", "The transition across r²SCAN+rVV10's least direct gap, at the zone-boundary point k = (0, 1, 0), is forbidden or nearly so: its Kane energy 2|p|²/m is under 0.01 eV. The first transition at that point whose mean Kane energy is 1 eV or more lies 0.60 eV higher.", "Direct absorption that is under 1 per μm, but can still matter in a thick piece, begins at the least direct gap of 4.62 eV.", "Some polarisation reaches 1 per μm at 4.99 eV, and at 5.08 eV all of them do, a spread of 0.09 eV. By axis, it is first reached at 5.08 eV along a, 4.99 eV along b and 5.01 eV along c.", "Up to 12 eV, the mean ε₂, smoothed by 0.1 eV, has a peak of 6.0 at 7.4 eV.", "Spin–orbit coupling, which is left out, narrows the least direct gap by 0.13 eV, and may move the onsets by as much."]}, "run_times": {"this_property": ["HSE06 single point with band energies (10 atoms, 12 k-points, bands at 3 k-points): 28 s on 16 vCPUs (Intel Xeon).", "r²SCAN+rVV10 single point with independent-particle optics (10 atoms, 48 k-points, 24-point k-mesh for the optics, 142 bands, k·p interpolation between the k-points): 2.0 min on 4 vCPUs (Intel Xeon).", "r²SCAN+rVV10 single point with independent-particle optics (10 atoms, 48 k-points, 1 k-point for the optics, 43 empty bands): 60 s on 4 vCPUs (Intel Xeon).", "Together these used 19 vCPU-minutes."]}}